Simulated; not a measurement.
{"formula": "Mg2CoB6", "space_group": "Pbam", "property": "electric field gradients and quadrupole couplings", "method": {"name": "r²SCAN", "program": "dft", "known_error": "In our tests on 74 crystals, 83 quadrupole couplings of various elements lay typically 10% from the measured ones, and within 25% four times in five, though small ones can be far off."}, "notes": ["The gradients are for atoms at rest. Vzz is the tensor's principal value of largest size. A coupling is the size of eQVzz/h, for the isotope's tabulated quadrupole moment Q (Stone, IAEA, INDC(NDS)-0833, 2021). A site's number counts its element's sites in the structure's order."], "caution": "Some of these results are doubtful; see the notes after them.", "structure": {"cell": {"a": 8.767, "b": 11.022, "c": 3.237}, "sites": [["Mg", "4g", 0.0569, 0.1306, 0], ["Mg", "4g", 0.1755, 0.4148, 0], ["Co", "4g", 0.1416, 0.6815, 0], ["B", "4h", 0.0169, 0.2887, 0.5], ["B", "4h", 0.0558, 0.5664, 0.5], ["B", "4h", 0.0961, 0.974, 0.5], ["B", "4h", 0.1308, 0.8171, 0.5], ["B", "4h", 0.2063, 0.2375, 0.5], ["B", "4h", 0.2479, 0.0808, 0.5]], "relaxed_in": "r²SCAN", "starting_structure": "a calculated one from the Open Quantum Materials Database"}, "values": {"sites": {"Mg1": {"Vzz_1e21_V_per_m2": 0.06, "asymmetry": 0.64, "isotope": "25Mg", "quadrupole_coupling_size_MHz": 0.294, "highest_NQR_line_MHz": 0.082}, "Mg2": {"Vzz_1e21_V_per_m2": -0.31, "asymmetry": 0.61, "isotope": "25Mg", "quadrupole_coupling_size_MHz": 1.47, "highest_NQR_line_MHz": 0.415}, "Co": {"Vzz_1e21_V_per_m2": 7.77, "asymmetry": 0.27, "isotope": "59Co", "quadrupole_coupling_size_MHz": 78.9, "highest_NQR_line_MHz": 16.8}, "B1": {"Vzz_1e21_V_per_m2": 1.27, "asymmetry": 0.2, "Vzz_axis": "along c", "isotope": "11B", "quadrupole_coupling_size_MHz": 1.25, "highest_NQR_line_MHz": 0.628}, "B2": {"Vzz_1e21_V_per_m2": 1.5, "asymmetry": 0.01, "Vzz_axis": "along c", "isotope": "11B", "quadrupole_coupling_size_MHz": 1.48, "highest_NQR_line_MHz": 0.739}, "B3": {"Vzz_1e21_V_per_m2": 1.84, "asymmetry": 0.16, "Vzz_axis": "along c", "isotope": "11B", "quadrupole_coupling_size_MHz": 1.8, "highest_NQR_line_MHz": 0.905}, "B4": {"Vzz_1e21_V_per_m2": 1.55, "asymmetry": 0.41, "Vzz_axis": "along c", "isotope": "11B", "quadrupole_coupling_size_MHz": 1.53, "highest_NQR_line_MHz": 0.784}, "B5": {"Vzz_1e21_V_per_m2": 1.45, "asymmetry": 0.48, "Vzz_axis": "along c", "isotope": "11B", "quadrupole_coupling_size_MHz": 1.43, "highest_NQR_line_MHz": 0.74}, "B6": {"Vzz_1e21_V_per_m2": 1.29, "asymmetry": 0.29, "Vzz_axis": "along c", "isotope": "11B", "quadrupole_coupling_size_MHz": 1.26, "highest_NQR_line_MHz": 0.641}}}, "ground_state": {"method": "r²SCAN", "program": "dft", "energy_above_hull_meV_per_atom": 0, "magnetic_order": "none"}, "notes_on_the_results": {"notes": ["By Löwdin's projections, B2's p orbital along the axis of Vzz holds 0.87 electrons, and the two across it 0.96 each on average; B3's p orbital along the axis of Vzz holds 0.88 electrons, and the two across it 0.99 each on average; B4's p orbital along the axis of Vzz holds 0.90 electrons, and the two across it 0.97 each on average. These counts move charge from anions to cations, so they compare only between sites with like neighbours, and to about 0.03 electron. In our tests an imbalance of under 0.2 electron followed the gradient poorly.", "At Mg1, Mg2 and Co, a coarser mesh of k-points may change the gradient by up to a quarter, or by 0.04 × 10²¹ V/m² where it is small."]}, "run_times": {"this_property": ["r²SCAN single point with electric field gradients, 2 runs (36 atoms): 8 s (168 k-points) and 24 s (320 k-points) on 16 vCPUs.", "r²SCAN single point (36 atoms, 264 k-points): 43 s on 16 vCPUs (Intel Xeon).", "Together these used 20 vCPU-minutes."]}}